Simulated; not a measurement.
{"formula": "ZnC4N2H4I2", "space_group": "P2_1/m", "property": "orbital make-up of the electronic states", "method": {"name": "r²SCAN+rVV10, with Löwdin's projections of the states", "program": "our DFT code", "known_error": "In our tests on 61 crystals, our DFT code and VASP agreed within 0.05 eV on a centre and 1 point on a share nine times in ten, but another choice of orbitals often changes a share by 10 to 60% of itself, and typically moves a centre by 0.1 eV, or by 0.3 for an early metal's d and 0.7 for a metal's p."}, "notes": ["Our DFT code projects the states on free atoms' orbitals, made orthogonal by Löwdin's method, and our own script averages over energy, so counts and shares are approximate.", "A shell's centre is the mean energy of the middle 80% of its filled states, over all its element's atoms, and its marks are the means around their 10% and 90% points. Its count includes its share of the bonds, so a formally empty shell has one too.", "What a shell has below the lowest energy that is counted, as in the 2s bands of N, O and F, is left out, so its count can be short.", "In our tests against measurement (in arXiv:1505.05245 and arXiv:2007.11150), r²SCAN put the d states of Zn and Cd 1.6 to 3.2 eV too high.", "Energies are from the valence-band top, and states are counted down to −12 eV, or −17 for Zn 3d. A shell may have gaps between its marks, so its centre is a mean and needn't be a level. Weight in a distant band can pull a mark far out, and the centre too.", "The shares of the highest filled and the lowest empty state are means over any states that are degenerate with them. Those within 0.3 eV can differ, since a flatter band nearby can outweigh that state.", "The rest of the states lies in shells that aren't named, such as most elements' outer s, or in no orbital, as between the atoms. Most metals' empty p shells aren't projected on, so their neighbours' counts and shares take in part of that weight.", "These states are calculated without spin–orbit coupling, which would split I 5p.", "The remaining notes are on the crystal's structure and ground state.", "The gap in r²SCAN+rVV10 is typically 20 to 30% too narrow, by our tests.", "With spin–orbit coupling a gap in r²SCAN+rVV10 is usually too narrow, so it needn't be nearer the real one than the gap without."], "values": {"filled_shells": {"Zn 3d": {"electrons_per_atom": 10.0, "centre_eV": -5.78, "lower_mark_eV": -6.4, "upper_mark_eV": -4.7}, "C 2p": {"electrons_per_atom": 2.4, "centre_eV": -5.75, "lower_mark_eV": -9.0, "upper_mark_eV": -2.2}, "N 2p": {"electrons_per_atom": 3.2, "centre_eV": -5.27, "lower_mark_eV": -8.9, "upper_mark_eV": -2.2}, "H 1s": {"electrons_per_atom": 0.6, "centre_eV": -6.51, "lower_mark_eV": -9.0, "upper_mark_eV": -4.2}, "I 5p": {"electrons_per_atom": 5.6, "centre_eV": -0.85, "lower_mark_eV": -2.3, "upper_mark_eV": -0.2}}, "shares_within_0.3_eV_of_the_valence_band_top_percent": {"I 5p": 95, "Zn 3d": 1, "C 2p": 1, "N 2p": 1, "the rest": 2}, "shares_within_0.3_eV_of_the_conduction_band_bottom_percent": {"N 2p": 51, "C 2p": 42, "I 5p": 3, "the rest": 4}, "shares_of_the_highest_filled_state_percent": {"I 5p": 94, "C 2p": 2, "Zn 3d": 1, "N 2p": 1, "the rest": 2}, "shares_of_the_lowest_empty_state_percent": {"N 2p": 51, "C 2p": 43, "I 5p": 1, "the rest": 5}}, "structure": {"cell": {"a": 6.286, "b": 9.762, "c": 7.397, "beta": 110.07}, "sites": [["Zn", "2e", 0.1392, 0.25, 0.0526], ["C", "4f", 0.3063, 0.029, 0.8572], ["C", "4f", 0.4577, 0.566, 0.8325], ["N", "4f", 0.3498, 0.0947, 0.0244], ["H", "4f", 0.1493, 0.0528, 0.7424], ["H", "4f", 0.4248, 0.618, 0.696], ["I", "2e", 0.1324, 0.25, 0.3921], ["I", "2e", 0.7722, 0.25, 0.7707]], "relaxed_in": "r²SCAN+rVV10", "starting_structure": "a measured one from the Crystallography Open Database"}, "ground_state": {"method": "r²SCAN+rVV10", "program": "our DFT code", "energy_above_hull_meV_per_atom": 201, "magnetic_order": "none"}, "run_times": {"this_property": ["Our DFT code, r²SCAN+rVV10 single point with density of states (26 atoms, 60 k-points, 480-point k-mesh for the density of states): 56 s on 16 vCPUs (AMD EPYC)."]}}